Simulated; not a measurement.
{"material": "amorphous SiO₂/largely crystalline HfO₂ with an oxide layer of 75% Yb and 25% Be", "family": "dipole layers between amorphous silica and largely crystalline hafnia", "design": {"dopant": "Be", "codopant": "Yb", "share": 75}, "added_cations_1e14_per_cm2": {"Be": 1.81, "Yb": 5.44}, "method": "Learned potentials made this structure. NEP89 quenched the two films, and PET-MAD relaxed them, and then, with every mass set to 25 u, melted the middle of the stack at 5000 K, held it at 3200 K for 4.5 ps, cooled it to 1400 K in 9 ps and then to 100 K, and relaxed it. r²SCAN in VASP at 420 eV (PAW, Γ point, dipole correction) then relaxed it for up to 12 steps, towards 0.12 eV/Å. Atoms tagged 0 stayed where the potentials put them, and those tagged 2 moved as one body. A threshold shift is the vacuum step of a blank, which is the same stack with a layer of HfO₂, less this stack's. The learned potential is poor for open 4f shells, so it melted Lu in place of Yb, and only the DFT relaxation tells the two apart. There Yb is trivalent, with its 4f electrons held in the core, so their levels are left out of the gap. Our DFT code has no PAW file of Eu, Gd or Yb with 4f in the core, so VASP calculated these cells. The undoped ones are our DFT code's.", "check_against_measurements": "This method missed its check: for six elements, differences between mean shifts were 0.32 V off, where 0.25 was allowed and predicting no change gives 0.44. That supports a large change's direction, and not its size. The other quantities are unchecked. No measured shift was compared for Be. No measured shift was compared for Yb.", "limits": "There is no silicon channel, gate metal or fixed charge, and the layer was put at the interface by hand. The potentials have no explicit long-range electrostatics. PET-MAD's energies favour large dipoles more than r²SCAN's do, so it probably exaggerates differences between layers. The slab's free faces can set its gap. The melt's height is fixed by an assumed volume for each oxide, which the added thickness mostly repeats.", "note": "This is one small glass. Its step scatters from glass to glass by 0.6 to 1.2 V, depending on the layer, so only the mean of many is a prediction. A state's shares are of its weight inside VASP's PAW spheres, and another division would give other shares.", "zero_of_the_shifts": "The blank only adds HfO₂ to HfO₂, which should shift nothing, yet its vacuum step lies 0.26 ± 0.05 V from that of the stack with no layer, for an unknown cause. So the zero of these shifts is unsure by about that much, and those from the blank were mostly more negative than the measured ones.", "threshold_shift_of_all_cells_V": {"mean": -0.31, "standard_error": 0.082, "cells": 125, "mean_from_the_stack_with_no_layer": -0.051}, "r2SCAN": {"vacuum_step_hafnia_less_silica_eV": -1.065, "slab_gap_eV": 4.136, "highest_filled_state_shares": {"Si": 0.01, "O": 0.95, "Hf": 0.01, "Yb": 0.03, "Be": 0.0}, "lowest_empty_state_shares": {"Si": 0.0, "O": 0.14, "Hf": 0.86, "Yb": 0.0, "Be": 0.0}, "threshold_shift_V": -0.787, "largest_force_left_eV_per_angstrom": 0.16, "dopants": {"Be": {"effective_coordination_number": 3.43, "oxygen_bond_angstrom": 1.576, "share_of_its_oxygens_on_Si": 0.29, "share_of_its_oxygens_on_Hf": 0.71}, "Yb": {"effective_coordination_number": 5.13, "oxygen_bond_angstrom": 2.193, "share_of_its_oxygens_on_Si": 0.6, "share_of_its_oxygens_on_Hf": 0.48}}, "Si_O_Si_bridges": 40, "oxygens_on_one_Si": 16, "O_O_bonds": 0}, "structure_from_the_learned_potentials": {"cell_angstrom": [10.5, 10.5, 29.0], "elements": "Si Si Si O O O O O Si O O O O O O O O O Si O Si O O O Si O O O O O Si O Si O O Si Si O Si Si Si O O O Si O O O Si O O Si O Si Si O O O O O O O O Si O O O Si Si O Si Si Hf O O Hf Hf O Hf O O O O O O Hf O Hf O Hf Hf O O Hf Hf O O O O Hf O O Hf O O O O Hf Hf Hf O Hf O O O O O Hf O O O O O Hf O Hf Hf O Hf O O O Hf O Hf O O O O O Hf O O O Yb Yb Yb O Yb O O O O O O O Be O Be O Yb O Yb", "tags": "1010001100100101101101001010101101011000111101100110110100011001010110001221222122211212222212121222111211211122111121211121212211112222212111211111111111111111111", "positions_angstrom": [[6.995, 0.125, 11.66], [5.356, 6.507, 6.033], [5.548, 1.512, 9.352], [4.18, 5.397, 5.872], [1.628, 4.806, 5.801], [1.114, 8.47, 7.967], [4.682, 2.355, 10.538], [8.758, 6.193, 12.299], [8.049, 5.33, 6.245], [6.78, 2.412, 8.698], [8.366, 3.308, 11.796], [6.089, 2.103, 6.181], [2.906, 4.525, 8.097], [6.86, 6.067, 14.473], [0.042, 10.028, 6.169], [5.053, 3.367, 16.16], [6.673, 5.176, 11.068], [6.75, 5.894, 5.44], [3.024, 5.576, 9.348], [2.058, 0.515, 14.897], [1.043, 8.726, 6.375], [5.5, 7.614, 10.022], [2.514, 9.02, 5.816], [9.442, 9.755, 8.501], [0.806, 1.005, 9.64], [4.476, 9.098, 7.719], [5.112, 6.61, 12.488], [7.927, 3.803, 6.754], [8.532, 0.61, 11.548], [8.487, 1.21, 6.95], [9.045, 4.877, 11.43], [2.305, 1.603, 9.821], [0.017, 8.71, 9.125], [0.056, 4.369, 11.753], [3.513, 2.834, 6.16], [9.453, 1.934, 11.897], [8.166, 0.531, 15.996], [0.571, 7.324, 5.715], [4.574, 1.642, 6.533], [4.758, 7.742, 8.553], [3.058, 2.102, 11.153], [10.218, 1.939, 13.263], [6.224, 0.27, 10.171], [2.994, 0.983, 12.265], [0.358, 5.767, 6.154], [10.386, 1.924, 10.578], [0.77, 9.879, 10.065], [5.62, 6.753, 7.616], [9.351, 6.058, 8.68], [1.842, 5.646, 10.45], [8.971, 4.987, 9.799], [4.083, 9.208, 6.139], [4.343, 5.252, 10.252], [1.573, 4.857, 11.888], [9.804, 0.37, 7.373], [9.76, 7.386, 9.571], [4.896, 7.964, 5.414], [0.142, 5.61, 7.775], [4.504, 1.344, 8.137], [4.358, 5.905, 17.682], [2.597, 3.543, 11.772], [0.369, 1.413, 8.077], [4.37, 0.25, 5.715], [5.473, 6.228, 10.925], [9.456, 5.36, 5.418], [4.295, 6.282, 15.016], [3.315, 7.041, 8.72], [5.334, 5.841, 13.908], [4.291, 3.146, 14.752], [8.207, 6.273, 7.566], [3.06, 4.377, 6.473], [7.349, 2.369, 7.162], [6.117, 2.174, 17.585], [9.908, 5.186, 23.53], [6.411, 7.993, 23.585], [0.856, 9.511, 19.544], [1.161, 9.144, 23.154], [9.91, 10.436, 23.531], [8.158, 3.894, 23.159], [2.857, 9.157, 20.053], [1.16, 7.674, 21.764], [1.158, 5.15, 21.572], [2.908, 5.187, 23.525], [1.617, 2.5, 17.239], [1.728, 7.963, 15.647], [2.91, 1.311, 22.055], [1.665, 5.694, 13.272], [8.162, 9.143, 23.158], [6.406, 2.744, 23.586], [6.409, 1.307, 22.061], [1.159, 3.894, 23.153], [8.157, 2.423, 21.772], [6.706, 7.658, 17.057], [2.91, 6.561, 22.055], [8.552, 4.644, 19.39], [4.668, 10.4, 21.573], [9.198, 8.947, 19.146], [2.91, 7.997, 23.581], [4.665, 5.151, 21.574], [4.66, 3.894, 23.156], [2.89, 1.27, 19.94], [3.019, 6.473, 19.919], [1.124, 5.686, 19.157], [8.16, 7.674, 21.769], [3.766, 8.591, 17.911], [1.423, 10.374, 17.911], [8.159, 5.147, 21.575], [4.831, 7.527, 16.544], [0.921, 6.115, 15.164], [4.501, 10.243, 19.399], [4.662, 7.675, 21.767], [9.907, 1.308, 22.058], [5.128, 4.155, 13.632], [2.492, 4.068, 19.258], [7.802, 9.691, 15.119], [6.533, 6.136, 19.805], [8.159, 10.398, 21.576], [7.644, 7.624, 18.778], [6.409, 5.184, 23.532], [6.9, 1.546, 15.585], [1.47, 5.521, 17.126], [6.303, 1.271, 12.589], [1.158, 10.4, 21.571], [8.089, 0.134, 19.483], [9.913, 7.996, 23.581], [2.473, 9.631, 16.276], [4.663, 9.144, 23.156], [1.157, 2.423, 21.764], [1.324, 2.296, 19.112], [9.634, 1.08, 15.98], [4.703, 0.736, 17.709], [9.794, 6.29, 20.005], [6.411, 6.558, 22.059], [4.66, 2.425, 21.766], [9.909, 6.559, 22.057], [6.41, 10.434, 23.534], [2.911, 10.437, 23.524], [10.358, 3.849, 19.27], [2.908, 2.747, 23.579], [7.694, 3.539, 17.93], [4.643, 5.154, 19.479], [6.396, 1.247, 19.871], [9.91, 2.746, 23.583], [1.246, 7.716, 18.759], [5.884, 0.002, 14.384], [8.147, 7.654, 13.669], [3.107, 4.059, 17.108], [6.869, 9.262, 12.534], [6.173, 3.306, 11.9], [6.452, 9.159, 19.443], [7.692, 0.516, 17.594], [10.047, 0.997, 19.844], [9.541, 6.84, 15.078], [2.763, 3.596, 14.969], [10.24, 4.335, 15.387], [4.985, 3.432, 18.716], [2.839, 7.901, 19.1], [8.609, 5.98, 17.881], [2.997, 0.957, 13.772], [4.416, 9.247, 15.427], [8.424, 5.137, 15.972], [4.35, 1.615, 14.298], [0.59, 2.292, 15.18]]}, "structure_after_r2SCAN": {"cell_angstrom": [10.5, 10.5, 29.0], "elements": "Si Si Si O O O O O Si O O O O O O O O O Si O Si O O O Si O O O O O Si O Si O O Si Si O Si Si Si O O O Si O O O Si O O Si O Si Si O O O O O O O O Si O O O Si Si O Si Si Hf O O Hf Hf O Hf O O O O O O Hf O Hf O Hf Hf O O Hf Hf O O O O Hf O O Hf O O O O Hf Hf Hf O Hf O O O O O Hf O O O O O Hf O Hf Hf O Hf O O O Hf O Hf O O O O O Hf O O O Yb Yb Yb O Yb O O O O O O O Be O Be O Yb O Yb", "tags": "1010001100100101101101001010101101011000111101100110110100011001010110001221222122211212222212121222111211211122111121211121212211112222212111211111111111111111111", "positions_angstrom": [[7.044, 0.106, 11.531], [5.356, 6.507, 6.033], [5.556, 1.488, 9.328], [4.18, 5.397, 5.872], [1.628, 4.806, 5.801], [1.114, 8.47, 7.967], [4.705, 2.327, 10.506], [8.815, 6.208, 12.255], [8.049, 5.33, 6.245], [6.78, 2.412, 8.698], [8.405, 3.308, 11.739], [6.089, 2.103, 6.181], [2.906, 4.525, 8.097], [6.881, 6.087, 14.326], [0.042, 10.028, 6.169], [5.078, 3.364, 15.99], [6.727, 5.209, 11.018], [6.75, 5.894, 5.44], [3.045, 5.57, 9.337], [2.094, 0.546, 14.771], [1.043, 8.726, 6.375], [5.529, 7.636, 9.994], [2.514, 9.02, 5.816], [9.442, 9.755, 8.501], [0.84, 1.007, 9.621], [4.476, 9.098, 7.719], [5.091, 6.626, 12.399], [7.927, 3.803, 6.754], [8.567, 0.611, 11.368], [8.487, 1.21, 6.95], [9.103, 4.873, 11.415], [2.345, 1.601, 9.733], [0.017, 8.71, 9.125], [0.099, 4.357, 11.78], [3.513, 2.834, 6.16], [9.462, 1.922, 11.827], [8.206, 0.595, 15.833], [0.571, 7.324, 5.715], [4.574, 1.642, 6.533], [4.758, 7.742, 8.553], [3.078, 2.092, 11.079], [10.148, 1.873, 13.229], [6.23, 0.21, 10.072], [2.964, 0.942, 12.155], [0.358, 5.767, 6.154], [10.471, 1.962, 10.57], [0.776, 9.884, 10.056], [5.62, 6.753, 7.616], [9.351, 6.058, 8.68], [1.861, 5.632, 10.427], [9.03, 4.957, 9.783], [4.083, 9.208, 6.139], [4.394, 5.242, 10.192], [1.62, 4.846, 11.86], [9.804, 0.37, 7.373], [9.753, 7.389, 9.564], [4.896, 7.964, 5.414], [0.142, 5.61, 7.775], [4.504, 1.344, 8.137], [4.385, 5.934, 17.495], [2.634, 3.528, 11.713], [0.369, 1.413, 8.077], [4.37, 0.25, 5.715], [5.511, 6.236, 10.865], [9.456, 5.36, 5.418], [4.309, 6.263, 14.9], [3.315, 7.041, 8.72], [5.351, 5.836, 13.791], [4.326, 3.133, 14.583], [8.207, 6.273, 7.566], [3.06, 4.377, 6.473], [7.349, 2.369, 7.162], [6.112, 2.188, 17.419], [9.894, 5.214, 23.292], [6.397, 8.021, 23.347], [0.873, 9.557, 19.31], [1.147, 9.172, 22.916], [9.896, 10.464, 23.293], [8.144, 3.922, 22.921], [2.857, 9.183, 19.837], [1.146, 7.703, 21.526], [1.144, 5.178, 21.334], [2.894, 5.215, 23.287], [1.636, 2.548, 17.073], [1.761, 7.992, 15.464], [2.896, 1.339, 21.817], [1.748, 5.721, 13.208], [8.147, 9.172, 22.92], [6.392, 2.772, 23.348], [6.394, 1.336, 21.823], [1.145, 3.923, 22.915], [8.143, 2.451, 21.534], [6.74, 7.701, 16.859], [2.896, 6.589, 21.817], [8.547, 4.667, 19.197], [4.654, 10.428, 21.335], [9.201, 8.98, 18.912], [2.896, 8.025, 23.343], [4.651, 5.179, 21.336], [4.646, 3.922, 22.918], [2.858, 1.298, 19.723], [3.018, 6.502, 19.702], [1.118, 5.732, 18.952], [8.146, 7.702, 21.531], [3.784, 8.601, 17.714], [1.46, 10.379, 17.682], [8.144, 5.175, 21.337], [4.872, 7.546, 16.375], [0.936, 6.16, 15.041], [4.512, 10.237, 19.186], [4.648, 7.703, 21.529], [9.893, 1.336, 21.82], [5.173, 4.157, 13.495], [2.486, 4.116, 19.054], [7.88, 9.747, 14.95], [6.53, 6.167, 19.598], [8.145, 10.426, 21.338], [7.689, 7.629, 18.573], [6.395, 5.213, 23.294], [6.936, 1.592, 15.394], [1.507, 5.564, 16.944], [6.377, 1.275, 12.446], [1.144, 10.428, 21.333], [8.081, 0.133, 19.268], [9.898, 8.024, 23.344], [2.53, 9.638, 16.102], [4.649, 9.172, 22.918], [1.143, 2.451, 21.526], [1.321, 2.367, 18.934], [9.666, 1.166, 15.896], [4.697, 0.74, 17.508], [9.756, 6.338, 19.773], [6.397, 6.586, 21.821], [4.646, 2.453, 21.528], [9.894, 6.587, 21.819], [6.396, 10.462, 23.296], [2.897, 10.465, 23.286], [10.356, 3.905, 19.053], [2.893, 2.775, 23.341], [7.679, 3.517, 17.795], [4.654, 5.184, 19.272], [6.377, 1.245, 19.651], [9.896, 2.774, 23.345], [1.237, 7.745, 18.567], [5.931, 0.02, 14.233], [8.197, 7.706, 13.598], [3.137, 4.089, 16.929], [6.915, 9.259, 12.42], [6.226, 3.315, 11.785], [6.473, 9.163, 19.226], [7.665, 0.553, 17.405], [10.031, 1.023, 19.63], [9.55, 6.859, 14.987], [2.793, 3.564, 14.799], [10.288, 4.366, 15.218], [4.96, 3.458, 18.515], [2.83, 7.926, 18.895], [8.575, 5.957, 17.672], [3.026, 0.948, 13.648], [4.465, 9.239, 15.24], [8.446, 5.117, 15.771], [4.4, 1.608, 14.108], [0.641, 2.327, 15.058]]}, "run_times": ["melt and quench of 2 cells with the learned potential PET-MAD, 64 runs (163 atoms): 3,358 to 9,322 s each on 4 vCPUs (AMD EPYC).", "r²SCAN relaxation in VASP, 128 runs (163 atoms): 1,114 to 22,033 s each on 16 vCPUs (AMD EPYC, Intel Xeon).", "HSE06 single point in VASP, 4 runs (163 atoms): 1,211 to 2,397 s each on 16 vCPUs (AMD EPYC, Intel Xeon)."]}